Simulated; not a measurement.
{"material": "amorphous Al₅₉La₂₃Ti₁₈ oxide", "family": "amorphous high-κ oxides", "design": {"base": "Al", "second": "La", "second_percent": 23, "third": "Ti", "third_percent": 18, "fourth": null, "fourth_percent": 0, "nitrogen": 0}, "nominal_atomic_percent": {"Al": 22.78, "La": 8.88, "O": 61.39, "Ti": 6.95}, "method": "One cell of this glass, which learned potentials quenched from the melt and DFT then relaxed. One cell's values scatter about the glass's. Springs kept the hot anions from pairing. So fast a quench leaves more disorder than a real glass has, and the composition may really crystallise or unmix. VASP then calculated the cells in r²SCAN+rVV10 at one k-point, without spin. A cell counts as relaxed if no force is over 0.15 eV/Å. A learned potential proposes how the ions follow a strain or a field, and directions in which it slides are pinned. That can leave one cell's modulus a fifth too high. The moduli are Voigt's averages, an upper bound. Neighbours are counted within 1.32 times the cation's usual distance to its three nearest anions, and their means are over the cations. The mean bond length averages each kind of bond's median. The formation energy is from the elements' crystals and molecules, whose runs had their own cutoff and k-meshes, with no correction. The electrons' responses are plain r²SCAN's. The spectrum is of independent electrons on a finer mesh, with the empty bands raised by HSE06's shift. Tauc's line is fitted where α is 30,000 to 200,000 per cm, and no gap is given where it ends well below the cells' lowest transitions. The index is at 633 nm, from ε∞ in a finite field, with that spectrum's dispersion.", "check_against_measurements": {"summary": "Against measurements on dense films and bulk glasses of oxides and oxynitrides, this method's mean error, and its root-mean-square error in a change, were: density 1% low and 5% (45 cases); Young's modulus 18% low and 21% (29 cases); index 1% high and 3% (34 cases); dielectric constant κ 3% low and 37% (76 cases); Tauc gap 13% low and 23% (31 cases, and 1 with no value). Over amorphous materials of all sorts, they were 1% high and 2% for 50 bond lengths, and 1% high and 13% for 53 coordination numbers. No formation energy or thermal conductivity was compared.", "properties": {"density": {"bar": "met", "least_change_taken_as_resolved": "12%"}, "Young's modulus": {"bar": "missed, with an error in a change of 21% (23% among films), against a bar of 11% and 64% for predicting no change", "least_change_taken_as_resolved": "26%"}, "refractive index": {"bar": "missed, with an error in a change of 4.1% among films, against a bar of 3.5% and 19% for predicting no change", "least_change_taken_as_resolved": "7%"}, "dielectric constant κ": {"bar": "missed, with an error in a change of 37% (45% among films), against a bar of 15% and 90% for predicting no change", "least_change_taken_as_resolved": "57%"}, "Tauc gap": {"bar": "missed, with an error in a change of 23%, against a bar of 9% and 39% for predicting no change", "least_change_taken_as_resolved": "26%"}, "mean bond length": {"bar": "missed, with an error in a change of 2.7% among films, against a bar of 2% and 22% for predicting no change", "least_change_taken_as_resolved": "4%"}, "mean coordination number": {"bar": "missed, with an error in a change of 13% (15% among films), against a bar of 10% and 69% for predicting no change", "least_change_taken_as_resolved": "17%"}}}, "atoms_in_the_cell": {"Al": 23, "La": 9, "O": 62, "Ti": 7}, "density_g_per_cm3": 4.225, "youngs_modulus_gpa": 112.29, "mean_coordination": 5.333, "mean_bond_length_angstrom": 2.063, "formation_energy_ev_per_atom": -3.401, "static_dielectric_constant": 16.764, "refractive_index": 1.893, "tauc_gap_ev": 4.872, "bulk_modulus_gpa": 94.54, "shear_modulus_gpa": 43.121, "electronic_dielectric_constant": 3.483, "hse06_gap_between_levels_at_gamma_ev": 4.551, "failures": [], "structure_from_the_learned_potential": {"cubic_cell_side_angstrom": 10.819, "positions_angstrom": {"Al": [[10.739, 6.883, 8.096], [10.073, 7.312, 5.576], [0.19, 9.197, 4.014], [0.607, 8.741, 9.891], [3.43, 8.29, 10.636], [7.463, 6.371, 7.412], [2.473, 7.858, 7.787], [5.735, 2.768, 2.217], [4.755, 10.801, 1.417], [2.782, 2.373, 8.218], [2.107, 3.742, 0.184], [4.518, 5.42, 0.688], [2.711, 10.123, 5.339], [9.572, 4.349, 5.903], [3.772, 1.697, 3.967], [6.833, 9.186, 8.146], [1.165, 3.293, 3.018], [6.142, 7.015, 10.192], [4.196, 10.574, 9.066], [7.055, 4.168, 9.665], [4.678, 2.286, 10.625], [1.129, 6.193, 10.609], [8.206, 1.802, 5.312]], "La": [[7.014, 5.527, 3.83], [1.562, 0.24, 1.484], [9.024, 8.029, 1.238], [6.242, 10.219, 4.819], [5.745, 3.001, 6.927], [2.81, 7.182, 3.078], [10.407, 10.749, 7.694], [7.755, 0.782, 10.132], [2.208, 4.956, 6.007]], "O": [[5.971, 10.051, 2.469], [4.805, 8.299, 4.089], [0.593, 4.345, 10.275], [9.333, 1.922, 8.828], [6.78, 7.986, 0.649], [3.613, 0.858, 2.441], [5.874, 10.154, 9.253], [2.281, 2.575, 4.277], [8.052, 3.546, 5.455], [8.365, 9.988, 8.409], [4.627, 3.627, 1.099], [2.67, 5.369, 0.613], [1.585, 6.428, 8.832], [9.104, 7.039, 7.165], [5.952, 8.864, 6.651], [10.058, 9.116, 5.476], [3.193, 2.988, 9.844], [1.754, 8.001, 0.215], [6.891, 7.464, 8.703], [10.346, 9.828, 2.518], [3.275, 9.054, 9.055], [6.895, 1.177, 6.274], [3.832, 6.079, 4.816], [1.505, 5.057, 3.45], [8.753, 5.701, 2.112], [3.908, 0.554, 10.661], [6.052, 2.689, 9.475], [1.908, 9.549, 3.823], [7.153, 4.746, 8.032], [3.792, 6.663, 7.337], [7.258, 3.615, 2.276], [0.27, 10.351, 10.363], [0.286, 6.376, 1.421], [0.7, 6.714, 6.437], [0.788, 8.672, 8.126], [8.048, 0.921, 3.785], [5.206, 2.711, 3.883], [4.413, 6.915, 10.364], [0.178, 1.379, 3.343], [7.367, 7.831, 3.226], [1.443, 0.378, 5.995], [4.978, 6.378, 2.158], [9.369, 5.777, 4.832], [1.024, 2.395, 8.199], [3.045, 8.703, 6.27], [8.648, 3.992, 10.402], [9.771, 1.328, 5.9], [6.399, 6.324, 5.982], [10.042, 4.576, 7.627], [6.198, 5.313, 10.642], [9.21, 1.928, 1.198], [5.872, 1.438, 1.04], [10.312, 3.84, 2.614], [10.28, 7.321, 9.902], [8.292, 10.324, 1.179], [3.82, 1.009, 7.971], [1.702, 2.655, 1.463], [4.071, 0.372, 5.066], [0.218, 3.552, 5.339], [3.524, 3.459, 7.064], [0.131, 7.433, 3.81], [4.002, 9.094, 1.261]], "Ti": [[5.83, 8.223, 2.346], [10.416, 3.36, 8.925], [4.707, 7.366, 5.945], [0.568, 1.714, 5.095], [9.138, 0.537, 2.378], [10.572, 5.728, 2.98], [8.849, 3.825, 1.421]]}}, "structure_relaxed_by_dft": {"cubic_cell_side_angstrom": 10.792, "positions_angstrom": {"Al": [[10.644, 6.645, 8.102], [10.065, 7.321, 5.592], [0.197, 9.197, 4.024], [0.562, 8.677, 9.844], [3.417, 8.254, 10.573], [7.397, 6.368, 7.364], [2.378, 7.804, 7.724], [5.74, 2.744, 2.206], [4.728, 10.77, 1.4], [2.782, 2.378, 8.19], [2.138, 3.74, 0.199], [4.539, 5.397, 0.69], [2.721, 10.097, 5.31], [9.552, 4.384, 5.96], [3.768, 1.706, 3.962], [6.796, 9.154, 8.117], [1.153, 3.246, 2.997], [6.143, 6.996, 10.173], [4.158, 10.534, 9.026], [7.071, 4.158, 9.628], [4.681, 2.279, 10.583], [1.115, 6.178, 10.621], [8.194, 1.813, 5.285]], "La": [[6.98, 5.517, 3.803], [1.552, 0.221, 1.458], [9.019, 8.036, 1.266], [6.235, 10.186, 4.794], [5.761, 3.025, 6.888], [2.775, 7.135, 2.995], [10.376, 10.7, 7.659], [7.743, 0.75, 10.094], [2.213, 4.927, 5.965]], "O": [[5.943, 10.037, 2.459], [4.771, 8.288, 4.064], [0.596, 4.336, 10.313], [9.293, 1.96, 8.778], [6.776, 7.982, 0.647], [3.604, 0.866, 2.436], [5.841, 10.127, 9.22], [2.282, 2.588, 4.287], [8.055, 3.554, 5.486], [8.332, 9.944, 8.389], [4.631, 3.612, 1.091], [2.683, 5.369, 0.652], [1.562, 6.399, 8.841], [9.051, 7.001, 7.13], [5.959, 8.801, 6.609], [10.034, 9.12, 5.487], [3.21, 3.01, 9.804], [1.742, 7.989, 0.204], [6.857, 7.441, 8.672], [10.312, 9.828, 2.54], [3.26, 9.006, 8.998], [6.888, 1.18, 6.249], [3.81, 6.056, 4.759], [1.487, 5.016, 3.454], [8.749, 5.698, 2.109], [3.879, 0.559, 10.62], [6.067, 2.683, 9.444], [1.91, 9.545, 3.792], [7.177, 4.738, 7.999], [3.723, 6.621, 7.287], [7.255, 3.607, 2.253], [0.184, 10.27, 10.378], [0.328, 6.406, 1.473], [0.72, 6.72, 6.462], [0.774, 8.685, 8.104], [8.005, 0.97, 3.746], [5.21, 2.714, 3.874], [4.415, 6.882, 10.342], [0.203, 1.43, 3.332], [7.353, 7.836, 3.232], [1.452, 0.373, 5.983], [4.998, 6.351, 2.158], [9.371, 5.773, 4.838], [1.02, 2.42, 8.219], [3.021, 8.66, 6.226], [8.67, 4.005, 10.356], [9.749, 1.289, 5.847], [6.334, 6.25, 5.946], [10.091, 4.701, 7.694], [6.217, 5.294, 10.62], [9.207, 1.939, 1.164], [5.861, 1.421, 1.017], [10.283, 3.835, 2.622], [10.234, 7.232, 9.89], [8.261, 10.311, 1.193], [3.769, 0.989, 7.935], [1.716, 2.631, 1.448], [4.081, 0.372, 5.047], [0.203, 3.544, 5.42], [3.53, 3.447, 7.029], [0.135, 7.433, 3.837], [3.981, 9.073, 1.227]], "Ti": [[5.814, 8.21, 2.341], [10.389, 3.368, 8.958], [4.637, 7.339, 5.898], [0.583, 1.723, 5.108], [9.12, 0.567, 2.363], [10.539, 5.715, 3.011], [8.849, 3.837, 1.41]]}}, "run_times": ["melt and quench on the learned potential PET-MAD-S 1.6 (with VASP's single points, to correct its pressure), 6 runs (101 atoms): 4,404 to 5,634 s each on 4 vCPUs (AMD EPYC, Intel Xeon).", "r²SCAN+rVV10 relaxation in VASP, 6 runs (101 atoms): 467 to 1,415 s each on 16 vCPUs (AMD EPYC).", "r²SCAN response to a field in VASP, 4 runs (101 atoms): 1,039 to 2,228 s each on 16 vCPUs (AMD EPYC, Intel Xeon).", "r²SCAN+rVV10 force constants in VASP, 4 runs (101 atoms): 554 to 764 s each on 16 vCPUs (AMD EPYC).", "r²SCAN+rVV10 elastic constants in VASP, 6 runs (101 atoms): 1,084 to 1,900 s each on 16 vCPUs (AMD EPYC, Intel Xeon).", "HSE06 levels in VASP, 4 runs (101 atoms): 148 to 304 s each on 16 vCPUs (AMD EPYC, Intel Xeon).", "r²SCAN optical spectrum in VASP, 4 runs (101 atoms): 544 to 702 s each on 16 vCPUs (AMD EPYC)."]}